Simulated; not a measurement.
{"formula": "Ca2PdPt3Zn4", "space_group": "P-4m2", "property": "electric field gradients and quadrupole couplings", "method": {"name": "r²SCAN", "program": "our DFT code", "known_error": "These runs use's own PAW data, which differ from the ground state's."}, "notes": ["The gradients are for atoms at rest. Vzz is the tensor's principal value of largest size. A coupling is the size of eQVzz/h, for the isotope's tabulated quadrupole moment Q (Stone, IAEA, INDC(NDS)-0833, 2021). A site's number counts its element's sites in the structure's order.", "Spin–orbit coupling is left out, which can move the gradients at and beside Pt. In our tests it moved some heavy elements' by next to nothing, and Bi's in Bi₂Se₃ by over half.", "At Ca, Pd, Zn1, Zn2 and Zn3, a coarser mesh of k-points may change the gradient by up to a quarter, or by 0.04 × 10²¹ V/m² where it is small."], "structure": {"cell": {"a": 4.161, "c": 10.625}, "sites": [["Ca", "2g", 0, 0.5, 0.2455], ["Pd", "1a", 0, 0, 0], ["Pt", "1b", 0.5, 0.5, 0], ["Pt", "2g", 0, 0.5, 0.637], ["Zn", "1c", 0.5, 0.5, 0.5], ["Zn", "1d", 0, 0, 0.5], ["Zn", "2g", 0, 0.5, 0.8681]], "relaxed_in": "r²SCAN", "starting_structure": "a calculated one from the Alexandria database"}, "values": {"sites": {"Ca": {"Vzz_1e21_V_per_m2": 0.93, "asymmetry": 0.44, "isotope": "43Ca", "quadrupole_coupling_size_MHz": 0.919, "highest_NQR_line_MHz": 0.193}, "Pd": {"Vzz_1e21_V_per_m2": 9.4, "asymmetry": 0.0, "isotope": "105Pd", "quadrupole_coupling_size_MHz": 150, "highest_NQR_line_MHz": 45.0}, "Pt1": {"Vzz_1e21_V_per_m2": 20.7, "asymmetry": 0.0, "Vzz_axis": "along c"}, "Pt2": {"Vzz_1e21_V_per_m2": -12.2, "asymmetry": 0.09, "Vzz_axis": "along c (towards a neighbouring Zn)"}, "Zn1": {"Vzz_1e21_V_per_m2": 0.6, "asymmetry": 0.0, "isotope": "67Zn", "quadrupole_coupling_size_MHz": 1.76, "highest_NQR_line_MHz": 0.529}, "Zn2": {"Vzz_1e21_V_per_m2": 0.37, "asymmetry": 0.0, "isotope": "67Zn", "quadrupole_coupling_size_MHz": 1.09, "highest_NQR_line_MHz": 0.326}, "Zn3": {"Vzz_1e21_V_per_m2": -5.35, "asymmetry": 0.58, "isotope": "67Zn", "quadrupole_coupling_size_MHz": 15.8, "highest_NQR_line_MHz": 4.47}}}, "ground_state": {"method": "r²SCAN", "program": "our DFT code", "energy_above_hull_meV_per_atom": 35, "magnetic_order": "none"}, "notes_on_the_results": {"notes": ["By Löwdin's projections in our DFT code, Pt1's d orbitals hold 9.31 electrons, and dxy + dx²−y² − (dxz + dyz)/2 − dz² is −0.03, with z along the axis of Vzz; Pt2's d orbitals hold 9.38 electrons, and dxy + dx²−y² − (dxz + dyz)/2 − dz² is +0.02, with z along the axis of Vzz. These counts move charge from anions to cations, so they compare only between sites with like neighbours, and to about 0.03 electron. A positive imbalance makes Vzz more positive, but uneven p orbitals, which aren't counted, often outweigh it.", "The gradient at Pd, Pt1 and Pt2 is what is left of large parts that cancel. In our repeats of gradients over 0.3 × 10²¹ V/m² that passed our other checks, our DFT code's and VASP's sizes differed by over a quarter at 3 of 36 sites of Pd.", "We haven't compared a gradient at Pt1 and Pt2 with measurement, so the known error doesn't cover it."]}, "run_times": {"this_property": ["Our DFT code, r²SCAN single point with electric field gradients (10 atoms, 2,250 k-points): 2.1 min on 4 vCPUs (Intel Xeon).", "Our DFT code, r²SCAN single point with electric field gradients on a coarser k-mesh as a check (10 atoms, 968 k-points): 95 s on 4 vCPUs (Intel Xeon).", "Our DFT code, r²SCAN single point (10 atoms, 486 k-points): 43 s on 4 vCPUs (AMD EPYC).", "Together these used 17 vCPU-minutes."]}}